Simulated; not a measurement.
{"formula": "Ti2AuGa", "space_group": "Cmmm", "property": "orbital make-up of the electronic states", "method": {"name": "r²SCAN, with Löwdin's projections of the states", "program": "our DFT code", "known_error": "In our tests on 61 crystals, our DFT code and VASP agreed within 0.05 eV on a centre and 1 point on a share nine times in ten, but another choice of orbitals often changes a share by 10 to 60% of itself, and typically moves a centre by 0.1 eV, or by 0.3 for an early metal's d and 0.7 for a metal's p."}, "notes": ["Our DFT code projects the states on free atoms' orbitals, made orthogonal by Löwdin's method, and our own script averages over energy, so counts and shares are approximate.", "A shell's centre is the mean energy of the middle 80% of its filled states, over all its element's atoms, and its marks are the means around their 10% and 90% points. Its count includes its share of the bonds, so a formally empty shell has one too.", "Energies are from the Fermi level, and states are counted down to −12 eV, or −17 for Ti 3d, Ga 4s and Ga 4p. A shell may have gaps between its marks, so its centre is a mean and needn't be a level. Weight in a distant band can pull a mark far out, and the centre too.", "Densities of states are of both spins, and are converged to about 5%, except beside narrow peaks and in dips. Those at the Fermi level are averaged over about 0.1 eV, so beside a steep edge they take in its tail.", "The rest of the states lies in shells that aren't named, such as most elements' outer s, or in no orbital, as between the atoms. Most metals' empty p shells aren't projected on, so their neighbours' counts and shares take in part of that weight.", "These states are calculated without spin–orbit coupling, which would split Au 5d.", "The remaining notes are on the crystal's structure and ground state.", "r²SCAN can give a metal moments that are too large, or that the real one lacks, and can choose the wrong order."], "caution": "The crystal's structure or ground state is in some doubt; see the notes after the results.", "values": {"filled_shells": {"Ti 3d": {"electrons_per_atom": 2.9, "centre_eV": -1.75, "lower_mark_eV": -5.4, "upper_mark_eV": -0.4}, "Au 5d": {"electrons_per_atom": 9.5, "centre_eV": -5.43, "lower_mark_eV": -6.4, "upper_mark_eV": -3.7}, "Ga 4s": {"electrons_per_atom": 1.2, "centre_eV": -6.88, "lower_mark_eV": -9.1, "upper_mark_eV": -2.8}, "Ga 4p": {"electrons_per_atom": 2.6, "centre_eV": -3.15, "lower_mark_eV": -6.9, "upper_mark_eV": -1.0}}, "states_at_the_fermi_level_per_eV_per_atom": 0.53, "mean_states_per_eV_per_atom_in_ranges_from_the_fermi_level": {"−1.5 to 0 eV": 0.76, "−0.3 to 0 eV": 0.54, "0 to 0.3 eV": 0.68, "0 to 1.5 eV": 0.91}, "shares_at_the_fermi_level_percent": {"Ti 3d": 76, "Ga 4p": 6, "Au 5d": 6, "Ga 4s": 1, "the rest": 10}, "states_at_the_fermi_level_per_eV_per_atom_of_its_element": {"Ti 3d": 0.81, "Au 5d": 0.13, "Ga 4s": 0.016, "Ga 4p": 0.13}}, "structure": {"cell": {"a": 5.677, "b": 7.894, "c": 2.911}, "sites": [["Ti", "4e", 0.25, 0.25, 0], ["Au", "2c", 0.5, 0, 0.5], ["Ga", "2d", 0, 0, 0.5]], "relaxed_in": "r²SCAN", "starting_structure": "a calculated one from the Alexandria database"}, "ground_state": {"method": "r²SCAN", "program": "our DFT code", "energy_above_hull_meV_per_atom": 9, "magnetic_order": "antiferromagnetic", "kind_of_order_is_decided_in_this_method": false}, "notes_on_the_results": {"notes": ["Within 1.5 eV of the Fermi level the density of states, per eV and atom and averaged over about 0.1 eV, is highest (1.35) at the upper end of that range. Within 1.5 eV of the Fermi level it is lowest (0.52) at −0.35 eV.", "The remaining notes are on the crystal's structure and ground state.", "The magnetic order is undecided, since the lowest states are too close to rank with confidence.", "In its magnetic order, a distortion shifts atoms by up to 0.02 Å, which is averaged out in the structure that is given."]}, "run_times": {"this_property": ["Our DFT code, r²SCAN single point with density of states (16 atoms, 180 k-points, 1,188-point k-mesh for the density of states, spin-polarised): 64 s on 16 vCPUs (Intel Xeon)."]}}